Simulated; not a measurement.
{"reaction": "InMe2(NHtBu) → InMe2(NH2) + Me2C=CH2", "what": "Loss of an alkene from NHtBu in (tert-butylamido)dimethylindium, in the gas", "ligands": {"Me": "methyl", "NHtBu": "tert-butylamido", "NH2": "amido"}, "about": "Each species is calculated as one uncharged molecule in vacuum, in its lowest form found, whatever its form in a real solid, liquid or vapour. Molecules are chosen to fill series, and some have never been made.", "series": ["Loss of an alkene from NHtBu in MMe2(NHtBu), in the gas", "Loss of an alkene from X in InMe2X, in the gas", "Loss of an alkene from NHtBu in In(NHtBu)Z2, in the gas"], "method": {"program": "The DFT code, in Gaussian basis sets, with all electrons and scalar relativity (X2C).", "structures": "Shapes, conformers and spins were searched with the learned potential OrbMol-v2. The lowest few of each spin were then relaxed in PBE0-D3(BJ), which also gave the harmonic vibrations. That used x2c-TZVPPall on C and H, and the energies' basis on other atoms.", "energies": "Single points on those structures, each with a search for lower electronic states, in x2c-TZVPPall (quadruple zeta from K on) with added diffuse functions, and with no counterpoise correction. Open shells are unrestricted, and so is a singlet where that lowers it. Each species has the spin that is lowest in ωB97M-V, which is the main method. ωB97M(2) is a double hybrid.", "CCSD(T)": "On restricted Hartree–Fock orbitals, in x2c-TZVPPall, plus MP2's change on going to x2c-QZVPPall with added diffuse functions. Hf to Hg instead have cc-pwCVTZ-PP and cc-pwCVQZ-PP, with core potentials. The valence is correlated, with any shells just under it, and the rest is frozen. It isn't extrapolated to a complete basis.", "thermal_terms": "An ideal gas at 1 bar, of rigid rotors with PBE0-D3(BJ)'s unscaled harmonic vibrations. The entropy of modes under about 100 cm⁻¹ is damped by Grimme's formula. Only one conformer counts, so entropies and free energies of floppy molecules are rough. All the methods share these terms, and the spin–orbit shift.", "charges_and_bond_orders": "Intrinsic charges and spin populations come from the DFT code's own form of intrinsic atomic orbitals, and bond orders are Wiberg–Mayer indices in similar orbitals.", "spin_orbit_coupling": "Its shift is that of self-consistent two-component PBE0, in a triple-zeta basis with spin–orbit core potentials on heavy atoms. A light degenerate radical has its first-order lowering instead, and a free F, Cl or Br atom has its hydride's shift plus that lowering (an atom's from the DFT code's built-in PBE atom)."}, "check_against_measurements": "This kind of step is unchecked, as the check had no such case. On 16 measured enthalpies of reductive elimination (of H2, CH4, SiH4 or a halogen, mostly from groups 13 and 14), ωB97M-V is off by a mean of 11 kJ/mol (3.7%), and passes the marks that were set beforehand.", "check_of_the_search": "Of 139 random reactions that were searched again, with 2.5 times the effort and other random starts, 0 of 263 species and 2 of 32 saddles came out over 4 kJ/mol lower. The largest fall in a barrier was 41 kJ/mol (13%). The reaction enthalpies moved by a mean of 0.1 kJ/mol (0.04%). That leaves out 1 whose repeat hadn't ended.", "products_less_reactants": {"enthalpy_at_298_K_kJ_per_mol": {"ωB97M-V": 61.7, "PBE0-D3(BJ)": 67.5, "r²SCAN-D4": 62.1, "ωB97M(2)": 66.2, "CCSD(T)": 64.5}, "agreement": "The 5 values agree on its sign. They span 6 kJ/mol, or 9% of ωB97M-V's.", "its_parts_kJ_per_mol": {"ωB97M-V electronic energy": 71.8, "spin–orbit shift": 0.0, "PBE0-D3(BJ) zero-point energy": -14.0, "heating to 298 K": 3.8}, "PBE0-D3(BJ)_entropy_at_298_K_J_per_mol_K": 191, "ωB97M-V_Gibbs_energy_at_1_bar_kJ_per_mol": {"298 K": 5, "500 K": -35, "700 K": -75}, "D3(BJ)_dispersion's_part_of_PBE0's_value_kJ_per_mol": 16.3}, "barrier": {"path": "One step, in the reactant's spin, in which a hydrogen moves from the alkyl group's second carbon to the ligand's donor atom, whose bond to that group breaks. No other mechanism was searched, and one may be faster.", "search": "It's the lowest found in 24 tries with the learned potential OrbMol-v2, refined in PBE0-D3(BJ). Only the potential's own saddle, which lies close by, was followed downhill to both sides.", "check_against_measurements": "This kind of step is unchecked, as the check had no such case. A check on 9 measured activation energies (of β-hydride elimination from alkyls of B, Al and Ga, and of the decay of SiH4, Si2H6 and GeH4) missed its marks, as only 5 gave a saddle in PBE0. With ωB97M-V added for such saddles, 9 of the same cases give one, and ωB97M-V is off by a mean of 10 kJ/mol (6.3%), and most on Si2H6, whose saddle lies under its products. Its changes between like molecules are 83% off, and too few are clear for a verdict.", "from_the_separate_reactants_to_the_saddle_without_tunnelling": {"enthalpy_at_298_K_kJ_per_mol": {"ωB97M-V": 268.7, "PBE0-D3(BJ)": 260.4, "r²SCAN-D4": 258.2, "ωB97M(2)": 274.3, "CCSD(T)": 272.3}, "agreement": "The 5 values agree on its sign. They span 16 kJ/mol, or 6% of ωB97M-V's.", "its_parts_kJ_per_mol": {"ωB97M-V electronic energy": 287.0, "spin–orbit shift": 0.0, "PBE0-D3(BJ) zero-point energy": -18.2, "heating to 298 K": -0.1}, "PBE0-D3(BJ)_entropy_at_298_K_J_per_mol_K": 5, "ωB97M-V_Gibbs_energy_at_1_bar_kJ_per_mol": {"298 K": 267, "500 K": 267, "700 K": 267}, "D3(BJ)_dispersion's_part_of_PBE0's_value_kJ_per_mol": -3.4}, "saddle_in_PBE0-D3(BJ)": {"imaginary_wavenumber_cm⁻¹": 1303, "breaking": [{"bond": "C–H", "length_Å": 1.643, "order": 0.33}, {"bond": "N–C", "length_Å": 1.545, "order": 0.88}], "forming": [{"bond": "N–H", "length_Å": 1.167, "order": 0.54}], "moving_hydrogen's_intrinsic_charge_e": 0.28, "centre's_intrinsic_charge_e": 1.06, "atoms_Å": "In 0.000 0.000 0.000; C -0.347 -1.565 1.427; H -1.211 -1.310 2.042; H -0.528 -2.524 0.944; H 0.521 -1.651 2.082; C -0.133 0.198 -2.121; H -1.166 0.068 -2.447; H 0.215 1.192 -2.398; H 0.478 -0.560 -2.613; C 2.839 0.896 0.596; C 2.034 2.174 0.807; C 1.900 3.101 -0.382; C 2.501 2.899 2.055; N 0.537 1.835 0.982; H 2.546 0.401 -0.343; H 3.897 1.133 0.475; H 2.753 0.182 1.424; H 2.501 4.008 -0.303; H 2.118 2.604 -1.333; H 0.432 2.751 0.266; H 1.924 3.817 2.188; H 2.397 2.283 2.954; H 3.551 3.176 1.952; H 0.223 1.921 1.948"}}, "rates": {"method": "Transition-state theory for this one path, with no tunnelling or recrossing. It's capped where the step or its reverse would outrun the collisions of hard spheres 5 Å across. It's the forward rate alone, in the high-pressure limit, so a small molecule at a reactor's pressure can be far slower, and a surface far faster. The rates aren't checked against measurements, and an error of 10 kJ/mol changes one 8-fold at 300 °C. The methods share their entropies, whose error can be tenfold too, and isn't in the spread.", "200 °C": {"log10_of_the_rate_per_s": {"ωB97M-V": -16.5, "PBE0-D3(BJ)": -15.6, "r²SCAN-D4": -15.3, "ωB97M(2)": -17.1, "CCSD(T)": -16.9}, "spread_across_methods_in_powers_of_ten": 1.8, "in_ωB97M-V": {"set_by": "the saddle", "ΔH_kJ_per_mol": 269, "log10_of_the_prefactor_of_exp(−ΔH/RT)_per_s": 13.2}}, "300 °C": {"log10_of_the_rate_per_s": {"ωB97M-V": -11.3, "PBE0-D3(BJ)": -10.5, "r²SCAN-D4": -10.3, "ωB97M(2)": -11.8, "CCSD(T)": -11.6}, "spread_across_methods_in_powers_of_ten": 1.5, "in_ωB97M-V": {"set_by": "the saddle", "ΔH_kJ_per_mol": 268, "log10_of_the_prefactor_of_exp(−ΔH/RT)_per_s": 13.2}}, "400 °C": {"log10_of_the_rate_per_s": {"ωB97M-V": -7.6, "PBE0-D3(BJ)": -6.9, "r²SCAN-D4": -6.8, "ωB97M(2)": -8.0, "CCSD(T)": -7.8}, "spread_across_methods_in_powers_of_ten": 1.3, "in_ωB97M-V": {"set_by": "the saddle", "ΔH_kJ_per_mol": 268, "log10_of_the_prefactor_of_exp(−ΔH/RT)_per_s": 13.3}}}, "species": [{"species": "InMe2(NHtBu)", "name": "(tert-butylamido)dimethylindium", "formula": "C6H16InN", "spin": "singlet", "starts_relaxed": {"by the learned potential": 32, "by DFT, until clearly higher": 3}, "in_PBE0-D3(BJ)": {"bonds_to_the_centre": [{"ligand": "Me", "count": 2, "distances_Å": {"In–C": 2.154}, "bond_order": 0.86, "relaxed_force_constant_N_per_m": 192, "ligand's_intrinsic_charge_e": -0.32}, {"ligand": "NHtBu", "count": 1, "distances_Å": {"In–N": 2.03}, "bond_order": 0.97, "relaxed_force_constant_N_per_m": 273, "ligand's_intrinsic_charge_e": -0.34}], "angles_degrees": {"C–In–C": [129], "C–In–N": [110, 121]}, "centre's_charge_e": {"intrinsic": 0.97, "Bader": 1.33}, "dipole_moment_D": 0.34, "highest_filled_level_eV": -6.07, "orbital_gap_eV": 5.54, "zero_point_energy_kJ_per_mol": 547.1, "entropy_at_298_K_J_per_mol_K": 479, "strongest_harmonic_infrared_bands_[cm⁻¹,km/mol]": [[489, 61], [742, 71], [1264, 142], [3035, 75], [3125, 126]], "atoms_Å": "In 0.000 0.000 0.000; C -0.901 -1.525 1.226; H -1.964 -1.322 1.365; H -0.805 -2.502 0.751; H -0.420 -1.561 2.203; C -0.488 0.580 -2.012; H -1.362 0.037 -2.370; H -0.690 1.650 -2.055; H 0.352 0.368 -2.674; C 3.857 1.427 0.684; C 2.432 1.986 0.709; C 2.103 2.576 -0.654; C 2.345 3.089 1.766; N 1.486 0.931 1.023; H 3.942 0.648 -0.076; H 4.592 2.207 0.468; H 4.109 0.984 1.651; H 2.802 3.375 -0.907; H 2.166 1.814 -1.435; H 1.094 2.993 -0.662; H 1.339 3.511 1.788; H 2.563 2.685 2.758; H 3.058 3.893 1.566; H 1.654 0.564 1.950"}}, {"species": "InMe2(NH2)", "name": "amidodimethylindium", "formula": "C2H8InN", "spin": "singlet", "starts_relaxed": {"by the learned potential": 24, "by DFT, until clearly higher": 1}, "in_PBE0-D3(BJ)": {"bonds_to_the_centre": [{"ligand": "Me", "count": 2, "distances_Å": {"In–C": 2.149}, "bond_order": 0.86, "relaxed_force_constant_N_per_m": 194, "ligand's_intrinsic_charge_e": -0.32}, {"ligand": "NH2", "count": 1, "distances_Å": {"In–N": 2.024}, "bond_order": 0.97, "relaxed_force_constant_N_per_m": 280, "ligand's_intrinsic_charge_e": -0.4}], "angles_degrees": {"C–In–C": [133], "C–In–N": [114]}, "centre's_charge_e": {"intrinsic": 1.03, "Bader": 1.35}, "dipole_moment_D": 0.43, "highest_filled_level_eV": -6.58, "orbital_gap_eV": 6.01, "zero_point_energy_kJ_per_mol": 249.8, "entropy_at_298_K_J_per_mol_K": 380, "strongest_harmonic_infrared_bands_[cm⁻¹,km/mol]": [[166, 47], [526, 40], [592, 93], [725, 54], [739, 47]], "atoms_Å": "In 0.000 0.000 0.000; C -0.190 -1.959 -0.862; H -1.208 -2.338 -0.782; H 0.094 -1.927 -1.915; H 0.481 -2.651 -0.351; C -1.341 1.213 1.161; H -1.426 2.202 0.711; H -0.945 1.332 2.171; H -2.332 0.767 1.225; N 1.791 0.876 -0.352; H 2.546 0.448 -0.861; H 2.064 1.782 -0.010"}}, {"species": "Me2C=CH2", "name": "isobutene", "formula": "C4H8", "smiles": "C=C(C)C", "spin": "singlet"}], "run_times": ["search over shapes, conformers and spins, with the learned potential OrbMol-v2, 3 runs (12 to 24 atoms): 18 to 172 s each on 4 vCPUs (AMD EPYC, Intel Xeon).", "PBE0-D3(BJ) relaxations and vibrations, in the DFT code (24 atoms): 394 s on 8 vCPUs (AMD EPYC).", "single points in four functionals, with PBE0's charges and bond orders, in the DFT code, 2 runs (24 atoms): 174 to 236 s each on 8 vCPUs (AMD EPYC).", "PBE0-D3(BJ) relaxations and vibrations, in the DFT code, 2 runs (12 atoms): 16 to 56 s each on 4 vCPUs (AMD EPYC).", "single points in four functionals, with PBE0's charges and bond orders, in the DFT code, 2 runs (12 atoms): 53 to 79 s each on 4 vCPUs (AMD EPYC).", "PBE0 single points without and with spin–orbit coupling, in the DFT code, 2 runs (24 atoms): 22 to 33 s each on 8 vCPUs (AMD EPYC).", "CCSD(T) in a triple-zeta basis, and MP2 in a quadruple-zeta one, in the DFT code, 2 runs (24 atoms): 511 to 547 s each on 32 vCPUs (Intel Xeon).", "PBE0 single points without and with spin–orbit coupling, in the DFT code, 2 runs (12 atoms): 4 to 7 s each on 4 vCPUs (AMD EPYC).", "CCSD(T) in a triple-zeta basis, and MP2 in a quadruple-zeta one, in the DFT code (12 atoms): 18 s on 16 vCPUs (AMD EPYC).", "CCSD(T) in a triple-zeta basis, and MP2 in a quadruple-zeta one, in the DFT code (12 atoms): 16 s on 8 vCPUs (AMD EPYC).", "search for the saddle point, with the learned potential OrbMol-v2 (24 atoms): 550 s on 4 vCPUs (AMD EPYC).", "PBE0-D3(BJ) saddle search and vibrations, in the DFT code (24 atoms): 221 s on 8 vCPUs (AMD EPYC)."]}